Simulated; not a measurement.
{"reaction": "VO(NMe2)3 → VO(NMe2)2 + NMe2", "what": "Loss of NMe2 from tris(dimethylamido)oxovanadium as a radical, in the gas", "ligands": {"NMe2": "dimethylamido"}, "about": "Each species is calculated as one uncharged molecule in vacuum, in its lowest form found, whatever its form in a real solid, liquid or vapour. Molecules are chosen to fill series, and some have never been made.", "series": ["Loss of NMe2 from MO(NMe2)3 as a radical, in the gas", "Loss of X from V(O)X3 as a radical, in the gas"], "method": {"program": "The DFT code, in Gaussian basis sets, with all electrons and scalar relativity (X2C).", "structures": "Shapes, conformers and spins were searched with the learned potential OrbMol-v2. The lowest few of each spin were then relaxed in PBE0-D3(BJ), which also gave the harmonic vibrations. That used x2c-TZVPPall on C and H, and the energies' basis on other atoms.", "energies": "Single points on those structures, each with a search for lower electronic states, in x2c-TZVPPall (quadruple zeta from K on) with added diffuse functions, and with no counterpoise correction. Open shells are unrestricted, and so is a singlet where that lowers it. Each species has the spin that is lowest in ωB97M-V, which is the main method. ωB97M(2) is a double hybrid. Its second-order term can fail badly for a partly filled d shell, above all in the first row.", "CCSD(T)": "On restricted Hartree–Fock orbitals, in x2c-TZVPPall, plus MP2's change on going to x2c-QZVPPall with added diffuse functions. Hf to Hg instead have cc-pwCVTZ-PP and cc-pwCVQZ-PP, with core potentials. The valence is correlated, with any shells just under it, and the rest is frozen. It isn't extrapolated to a complete basis.", "thermal_terms": "An ideal gas at 1 bar, of rigid rotors with PBE0-D3(BJ)'s unscaled harmonic vibrations. The entropy of modes under about 100 cm⁻¹ is damped by Grimme's formula. Only one conformer counts, so entropies and free energies of floppy molecules are rough. All the methods share these terms, and the spin–orbit shift.", "charges_and_bond_orders": "Intrinsic charges and spin populations come from the DFT code's own form of intrinsic atomic orbitals, and bond orders are Wiberg–Mayer indices in similar orbitals.", "spin_orbit_coupling": "Only degenerate radicals' first-order lowering is counted, from their PBE0 orbitals, or for a free atom from the DFT code's built-in PBE atom."}, "check_against_measurements": "This reaction counts as unchecked, as the check had too few cases like it. On 30 measured transition metals' bond enthalpies (nearly all to F, Cl or methyl, and none of them to Zr or Hf), ωB97M-V is off by a mean of 18 kJ/mol (4.8%), and passes the marks that were set beforehand.", "check_of_the_search": "Of 139 random reactions that were searched again, with 2.5 times the effort and other random starts, 0 of 263 species and 2 of 32 saddles came out over 4 kJ/mol lower. The largest fall in a barrier was 41 kJ/mol (13%). The reaction enthalpies moved by a mean of 0.1 kJ/mol (0.04%). That leaves out 1 whose repeat hadn't ended.", "doubts": ["Some of these results are doubtful; see the notes after them."], "products_less_reactants": {"enthalpy_at_298_K_kJ_per_mol": {"ωB97M-V": 259.4, "PBE0-D3(BJ)": 263.8, "r²SCAN-D4": 283.5, "ωB97M(2)": 308.1, "CCSD(T)": 298.5}, "agreement": "The 5 values agree on its sign. They span 49 kJ/mol, or 19% of ωB97M-V's.", "its_parts_kJ_per_mol": {"ωB97M-V electronic energy": 270.6, "spin–orbit shift": 0.0, "PBE0-D3(BJ) zero-point energy": -13.3, "heating to 298 K": 2.1}, "PBE0-D3(BJ)_entropy_at_298_K_J_per_mol_K": 196, "ωB97M-V_Gibbs_energy_at_1_bar_kJ_per_mol": {"298 K": 201, "500 K": 161, "700 K": 121}, "D3(BJ)_dispersion's_part_of_PBE0's_value_kJ_per_mol": 21.0}, "the_broken_bond_in_PBE0-D3(BJ)": {"ligand": "NMe2", "distances_Å": {"V–N": 1.847}, "bond_order": 0.95, "relaxed_force_constant_N_per_m": 341, "ligand's_intrinsic_charge_e": -0.26, "ligand's_Bader_charge_e": -0.42, "electronic_energy_to_part_the_unrelaxed_fragments_kJ_per_mol": 316, "their_relaxation_afterwards_kJ_per_mol": {"the rest": -40, "the ligand": -1}}, "ceilings_on_the_rate": {"method": "A rough ceiling, as no path was searched: the equilibrium constant, times the rate at which the two products would rejoin if every collision of hard spheres 5 Å across did so, and at most kT/h. A barrier to rejoining, a change of spin or the need to line up makes the real rate lower, perhaps by powers of ten. It's the forward rate alone, in the high-pressure limit, so a small molecule at a reactor's pressure can be far slower, and a surface far faster. The rates aren't checked against measurements, and an error of 10 kJ/mol changes one 8-fold at 300 °C. The methods share their entropies, whose error can be tenfold too, and isn't in the spread.", "200 °C": {"log10_of_the_rate_per_s": {"ωB97M-V": -8.5, "PBE0-D3(BJ)": -9.0, "r²SCAN-D4": -11.2, "ωB97M(2)": -13.9, "CCSD(T)": -12.8}, "spread_across_methods_in_powers_of_ten": 5.4, "in_ωB97M-V": {"set_by": "the products' parting", "ΔH_kJ_per_mol": 258, "log10_of_the_prefactor_of_exp(−ΔH/RT)_per_s": 20.0}}, "300 °C": {"log10_of_the_rate_per_s": {"ωB97M-V": -3.5, "PBE0-D3(BJ)": -3.9, "r²SCAN-D4": -5.7, "ωB97M(2)": -8.0, "CCSD(T)": -7.1}, "spread_across_methods_in_powers_of_ten": 4.4, "in_ωB97M-V": {"set_by": "the products' parting", "ΔH_kJ_per_mol": 257, "log10_of_the_prefactor_of_exp(−ΔH/RT)_per_s": 19.9}}, "400 °C": {"log10_of_the_rate_per_s": {"ωB97M-V": -0.1, "PBE0-D3(BJ)": -0.4, "r²SCAN-D4": -1.9, "ωB97M(2)": -3.8, "CCSD(T)": -3.1}, "spread_across_methods_in_powers_of_ten": 3.8, "in_ωB97M-V": {"set_by": "the products' parting", "ΔH_kJ_per_mol": 256, "log10_of_the_prefactor_of_exp(−ΔH/RT)_per_s": 19.8}}}, "species": [{"species": "VO(NMe2)3", "name": "tris(dimethylamido)oxovanadium", "formula": "C6H18N3OV", "spin": "singlet", "starts_relaxed": {"by the learned potential": 32, "by DFT, until clearly higher": 1}, "in_PBE0-D3(BJ)": {"bonds_to_the_centre": [{"ligand": "O", "count": 1, "distances_Å": {"V–O": 1.569}, "bond_order": 1.99, "relaxed_force_constant_N_per_m": 808, "ligand's_intrinsic_charge_e": -0.55}, {"ligand": "NMe2", "count": 3, "distances_Å": {"V–N": 1.846}, "bond_order": 0.95, "relaxed_force_constant_N_per_m": 342, "ligand's_intrinsic_charge_e": -0.26}], "angles_degrees": {"N–V–N": [110], "N–V–O": [109]}, "centre's_charge_e": {"intrinsic": 1.33, "Bader": 2.1}, "dipole_moment_D": 2.89, "highest_filled_level_eV": -5.68, "orbital_gap_eV": 4.68, "zero_point_energy_kJ_per_mol": 655.0, "entropy_at_298_K_J_per_mol_K": 522, "strongest_harmonic_infrared_bands_[cm⁻¹,km/mol]": [[622, 197], [1003, 462], [1296, 133], [2979, 656], [3018, 227]], "atoms_Å": "V 0.000 0.000 0.000; O -0.824 0.705 -1.134; C -1.273 -2.480 -0.865; N -0.540 -1.760 0.144; C -0.356 -2.523 1.349; H -0.731 -3.384 -1.176; H -1.429 -1.856 -1.743; H -2.255 -2.800 -0.489; H -1.322 -2.825 1.779; H 0.221 -3.439 1.159; H 0.173 -1.945 2.108; C 0.638 0.804 2.696; N -0.293 0.871 1.602; C -1.398 1.758 1.865; H 1.046 1.796 2.933; H 0.160 0.419 3.608; H 1.482 0.152 2.460; H -2.056 1.814 1.000; H -1.045 2.772 2.099; H -1.986 1.409 2.725; C 2.387 0.972 -1.368; N 1.798 0.064 -0.417; C 2.747 -0.873 0.119; H 3.164 1.588 -0.895; H 2.861 0.426 -2.196; H 1.630 1.635 -1.783; H 3.212 -1.469 -0.679; H 3.555 -0.360 0.660; H 2.270 -1.570 0.810"}}, {"species": "VO(NMe2)2", "name": "bis(dimethylamido)oxovanadium", "formula": "C4H12N2OV", "spin": "doublet", "⟨S²⟩_in_ωB97M-V": 0.764, "starts_relaxed": {"by the learned potential": 32, "by DFT, until clearly higher": 1}, "in_PBE0-D3(BJ)": {"bonds_to_the_centre": [{"ligand": "O", "count": 1, "distances_Å": {"V–O": 1.574}, "bond_order": 2.0, "relaxed_force_constant_N_per_m": 814, "ligand's_intrinsic_charge_e": -0.59}, {"ligand": "NMe2", "count": 2, "distances_Å": {"V–N": 1.857}, "bond_order": 0.96, "relaxed_force_constant_N_per_m": 336, "ligand's_intrinsic_charge_e": -0.31}], "angles_degrees": {"N–V–N": [129], "N–V–O": [115]}, "centre's_charge_e": {"intrinsic": 1.21, "Bader": 1.82}, "centre's_intrinsic_spin_population": 1.22, "dipole_moment_D": 3.44, "highest_filled_level_eV": -6.1, "orbital_gap_eV": 4.85, "zero_point_energy_kJ_per_mol": 439.0, "entropy_at_298_K_J_per_mol_K": 438, "strongest_harmonic_infrared_bands_[cm⁻¹,km/mol]": [[634, 94], [1004, 259], [1081, 254], [2990, 386], [3033, 141]], "atoms_Å": "V 0.000 0.000 0.000; O -1.569 -0.055 -0.109; C 2.356 -0.947 -1.486; N 0.923 -0.857 -1.365; C 0.258 -1.531 -2.459; H 2.688 -1.994 -1.485; H 2.861 -0.441 -0.662; H 2.705 -0.490 -2.421; H 0.548 -1.092 -3.423; H 0.533 -2.594 -2.487; H -0.823 -1.457 -2.357; C -0.192 1.525 2.469; N 0.663 0.908 1.478; C 2.057 1.097 1.796; H -0.008 1.098 3.463; H 0.001 2.604 2.534; H -1.240 1.377 2.218; H 2.705 0.634 1.050; H 2.304 0.656 2.770; H 2.312 2.164 1.841"}}, {"species": "NMe2", "name": "dimethylaminyl radical", "formula": "C2H6N", "smiles": "C[N]C", "spin": "doublet", "⟨S²⟩_in_ωB97M-V": 0.754}], "notes_on_the_results": {"doubts": ["ωB97M-V's reaction energy is 39 kJ/mol below CCSD(T)'s 310 (both electronic), so the main value is unsure."]}, "run_times": ["search over shapes, conformers and spins, with the learned potential OrbMol-v2, 3 runs (9 to 29 atoms): 11 to 266 s each on 4 vCPUs (AMD EPYC).", "PBE0-D3(BJ) relaxations and vibrations, in the DFT code (29 atoms): 294 s on 16 vCPUs (AMD EPYC).", "single points in four functionals, with PBE0's charges and bond orders, in the DFT code (29 atoms): 777 s on 16 vCPUs (Intel Xeon).", "PBE0-D3(BJ) relaxations and vibrations, in the DFT code (20 atoms): 476 s on 8 vCPUs (AMD EPYC).", "single points in four functionals, with PBE0's charges and bond orders, in the DFT code (20 atoms): 256 s on 8 vCPUs (AMD EPYC).", "PBE0-D3(BJ) relaxations and vibrations, in the DFT code (9 atoms): 16 s on 4 vCPUs (AMD EPYC).", "single points in four functionals, with PBE0's charges and bond orders, in the DFT code (9 atoms): 31 s on 4 vCPUs (AMD EPYC).", "CCSD(T) in a triple-zeta basis, and MP2 in a quadruple-zeta one, in the DFT code, 2 runs (20 to 29 atoms): 58 to 74 s each on one H200.", "CCSD(T) in a triple-zeta basis, and MP2 in a quadruple-zeta one, in the DFT code (9 atoms): 28 s on 8 vCPUs (AMD EPYC).", "PBE0-D3(BJ) single points of the two unrelaxed fragments, in the DFT code (20 atoms): 17 s on 8 vCPUs (AMD EPYC)."]}